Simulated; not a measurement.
{"formula": "C9H11Cu2N15", "space_group": "P-1", "property": "magnetic ground state among collinear orders", "method": {"name": "r²SCAN+rVV10", "program": "dft", "known_error": "On insulators without a U in our tests, it told rightly whether a magnet has a net moment or is an antiferromagnet in 124 of 135, missed measured ordered moments by 0.4 μB on average, and gave an order to 9 of 22 that really have none. Its competing phases and elements may have used any of our builds. Put on one zero, their energies agreed within 0.13 meV per atom in nine of ten, but about one magnetic run in fifty ended in another state."}, "notes": ["The moments are spins alone, and a site's is that within a sphere whose radius is about 0.4 of its atom's shortest bond.", "A label such as Cu1 counts that element's sites, in the structure's order.", "r²SCAN makes azides too stable beside N₂. So an azide can seem stable though the real one would release energy by giving off N₂.", "Without a U, the gap in r²SCAN+rVV10 of a compound with moments on an open d shell can be several times too narrow."], "caution": "Some of these results are doubtful; see the notes after them.", "values": {"magnetic_order": "antiferromagnetic", "kind_of_order_is_decided_in_this_method": true, "net_moment_μB_per_formula_unit": 0.0, "site_moments_μB": {"Cu1": [0.61, -0.61], "Cu2": [0.61, -0.61], "N1": [0.05, -0.05], "N4": [0.05, -0.05], "N7": [0.05, -0.05], "N15": [0.05, -0.05]}, "list_of_orders": [{"order": "spins opposed in all of the Cu1–Cu1 pairs at 3.15 Å, all of the Cu2–Cu2 pairs at 3.15 Å, none at 5.73 Å and all of the Cu1–Cu2 pairs at 5.99 Å", "energy_meV_per_magnetic_atom": -9.4}, {"order": "spins opposed in all of the Cu1–Cu1 pairs at 3.15 Å, all of the Cu2–Cu2 pairs at 3.15 Å, all at 5.73 Å and none of the Cu1–Cu2 pairs at 5.99 Å", "energy_meV_per_magnetic_atom": -9.4}, {"order": "the ground state's order (spins opposed in all of the Cu1–Cu1 pairs at 3.15 Å, all of the Cu2–Cu2 pairs at 3.15 Å, all at 5.73 Å and all of the Cu1–Cu2 pairs at 5.99 Å)", "energy_meV_per_magnetic_atom": -9.4}, {"order": "parallel spins", "energy_meV_per_magnetic_atom": 0}]}, "structure": {"cell": {"a": 7.548, "b": 8.491, "c": 12.72, "alpha": 84.84, "beta": 80.42, "gamma": 72.65}, "sites": [["Cu", "2i", 0.1604, 0.042, 0.4139], ["Cu", "2i", 0.3103, 0.5445, 0.0826], ["C", "2i", 0.0152, 0.1917, 0.9861], ["C", "2i", 0.1062, 0.3815, 0.8858], ["C", "2i", 0.1801, 0.387, 0.3939], ["C", "2i", 0.2069, 0.1426, 0.9711], ["C", "2i", 0.2119, 0.2887, 0.2384], ["C", "2i", 0.2246, 0.4996, 0.3179], ["C", "2i", 0.2771, 0.2248, 0.6506], ["C", "2i", 0.4451, 0.9644, 0.6462], ["C", "2i", 0.4617, 0.2161, 0.6192], ["N", "2i", 0.0461, 0.659, 0.0676], ["N", "2i", 0.1077, 0.8614, 0.5191], ["N", "2i", 0.1103, 0.9404, 0.2625], ["N", "2i", 0.1721, 0.2543, 0.3429], ["N", "2i", 0.2034, 0.7262, 0.5449], ["N", "2i", 0.2297, 0.8606, 0.2017], ["N", "2i", 0.2444, 0.4363, 0.2195], ["N", "2i", 0.2609, 0.2648, 0.9083], ["N", "2i", 0.2704, 0.0651, 0.6676], ["N", "2i", 0.2567, 0.7275, 0.7889], ["N", "2i", 0.2915, 0.5978, 0.5698], ["N", "2i", 0.3363, 0.6591, 0.8566], ["N", "2i", 0.349, 0.7794, 0.1402], ["N", "2i", 0.4168, 0.5872, 0.929], ["N", "2i", 0.4345, 0.9476, 0.3834], ["H", "2i", 0.0807, 0.8696, 0.9688], ["H", "2i", 0.107, 0.4911, 0.8361], ["H", "2i", 0.1506, 0.0315, 0.694], ["H", "2i", 0.1572, 0.3912, 0.4795], ["H", "2i", 0.1528, 0.3284, 0.6623], ["H", "2i", 0.2152, 0.2077, 0.1769], ["H", "2i", 0.2427, 0.6187, 0.3267], ["H", "2i", 0.3063, 0.0333, 0.9991], ["H", "2i", 0.3987, 0.2618, 0.8815], ["H", "2i", 0.4793, 0.8317, 0.6513], ["H", "2i", 0.4777, 0.6836, 0.4013]], "relaxed_in": "r²SCAN+rVV10", "starting_structure": "a measured one from the Crystallography Open Database"}, "ground_state": {"method": "r²SCAN+rVV10", "program": "dft", "energy_above_hull_meV_per_atom": 306}, "notes_on_the_results": {"notes": ["By their coarse meshes of k-points, the list's energies can be several meV off.", "Its volume ends 6% smaller than in the measured structure from which it began. The calculation leaves out thermal and zero-point expansion.", "Spins are opposed in all of the Cu1–Cu1 pairs at 3.19 Å and in all of the Cu2–Cu2 pairs at 3.19 Å. The spins form alternating (1 0 −1) layers, 2.8 to 3.0 Å apart.", "This is the lowest state found from 35 collinear starts. The list's distances and energies, per Cu, are from rougher runs with fewer k-points, on the structure relaxed from parallel spins. With the two compared states relaxed and with the full k-points, this state lies 11.5 meV per Cu below parallel spins. The list leaves out further states, from −9.3 up."]}}